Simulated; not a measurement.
{"step": "CH3C(CH3)NC(CH3)(O)O* → CH3C(CH3)NC(CH3)O* + O*", "face": "Cu(111)", "about": "Part of a network of reactions for the thermal atomic layer deposition of Cu on itself. The slab was cut from the crystal at rev-vdW-DF2's lattice (a = 3.608 Å), and is 6.2 Å thick, with its lowest 50% of atoms held. In rev-vdW-DF2's tests of this slab with Cl, CO and an adatom, a finer k-mesh than the energies' moved an energy of adsorption by up to 0.02 eV (1.4%), a wider cell (where the site was the same) by 0.03 eV (2.2%), and more held layers by 0.04 eV (3.0%), where the percentages are of those energies' mean size.", "method": "Plane-wave PAW DFT in our DFT code. rev-vdW-DF2 made the structures and vibrations, from starts that learned potentials proposed, and r²SCAN+rVV10, optB88-vdW and RPBE are single points on those structures. optB88-vdW is close kin to rev-vdW-DF2, so their agreement shows little, and RPBE has no dispersion, so it binds large fragments too weakly. A star marks what is adsorbed. Each fragment is alone in its cell on a clean face, where a film that grows is crowded and rough. Energies are electronic, with no zero-point energy unless they say so. The slab is Cu64, with its lowest 32 atoms held, in a cell of 0.90 nm² by 25 Å, with a dipole correction. Its k-mesh is 2×2 shifted for structures and 4×4 shifted for energies, which are extrapolated from a Gaussian smearing of 0.2 eV. Each energy had a search for lower electronic states. rev-vdW-DF2's also tested for a magnet, and the other methods have spin only where it found one. Wavenumbers are with the slab held still, so by the reduced mass the stretch of a bond to one of its atoms is too low, by up to about half where that atom is much the lighter. Reactants and products are each at their lowest found, and apart, from runs that aren't among those timed here. Atoms count as bonded within 1.22 times the sum of their covalent radii plus 0.1 Å, and hollows of different stacking aren't told apart.", "search": "The learned potential PET-MAD began 18 scans and 40 guesses with the bonds half made, and refined the lowest, which it also tried at 24 other places. Another learned potential climbed from 32 copies of the lowest tops. DFT tried 4 of the lowest paths, and a lower one may exist. Moves between sites and conformers are taken to be faster than the step. One calculator jumped between all these structures, which is the likely cause of any warning on its trajectory's energy.", "known_errors": ["Against 15 barriers of small molecules on Ru, Rh, Ir and NiAl, derived from measurements (three are those of functionals that match molecular beams, one of them RPBE), the mean absolute error was 0.41 eV (46% of the mean size) in rev-vdW-DF2, 0.50 (55%) in r²SCAN+rVV10, 0.35 (39%) in optB88-vdW and 0.16 (18%) in RPBE. On average rev-vdW-DF2 put the 7 from the gas 0.56 eV (77%) too low, the 5 splittings on the surface 0.29 eV (31%) too low and the 3 recombinations 0.28 eV (22%) too high. In rev-vdW-DF2, 29 differences between them of over 0.2 eV (0.87 on average) were 58% off, and 86% had the right sign. So rev-vdW-DF2 missed our pass mark (0.2 eV and 25%, with differences under 50% off and 85% right in sign). RPBE met it. Trends between faces are barely tested. No measured case had a halogen, a precursor or a large ligand, or was on Mo or a silicide.", "A random 162 steps were searched again on PET-MAD alone, about three times as hard and from another seed. In rev-vdW-DF2 its top was over 0.1 eV lower (about 14% of a typical barrier) in 24, and that much higher in 11. Only 10 of the lower ones were converged saddles that lead to the products, and those were at most 0.5 eV lower.", "As a test of the program alone, VASP made r²SCAN+rVV10 single points on the same structures for 1099 steps of smaller fragments without spin. Its barriers differed from our DFT code's by a mean 0.004 eV (0.6% of their mean size), and by at most 0.03."], "outcome": "The top is a saddle that was converged on DFT's forces, with a negative curvature along its mode. DFT relaxations from its two sides gave the structures before and after it. Those could stop at 0.05 eV/Å, so either may be a shelf and no true minimum.", "top_above_the_reactants_eV": {"rev-vdW-DF2": 0.28, "r²SCAN+rVV10": 0.33, "optB88-vdW": 0.26, "RPBE": 0.21, "range": "0.12 eV, 44% of their mean size (0.07 eV without RPBE)"}, "reaction_energy_eV": {"rev-vdW-DF2": -0.07, "r²SCAN+rVV10": -0.18, "optB88-vdW": -0.02, "RPBE": 0.17, "range": "0.35 eV, 318% of their mean size (0.16 eV without RPBE)", "signs": "differ, but only by RPBE's"}, "rates": {"about": "By transition-state theory, at kT/h over the highest in free energy of the top and the two sides, with no tunnelling, diffusion or count of equivalent paths. Where two fragments meet, a constant is per site, and is to be multiplied by both coverages. The adsorbate's atoms vibrate harmonically on a rigid slab, with imaginary modes and those under 50 cm⁻¹ raised to that, which understates the entropy of what is loosely bound.", "°C": [200, 300, 400], "forward": {"rev-vdW-DF2_zero_point_change_to_the_top_eV": -0.04, "rev-vdW-DF2_prefactor_over_the_top_at_300_°C_per_s": "8.1e+12", "log10_rate_constant_per_s": {"rev-vdW-DF2": [10.2, 10.8, 11.1], "r²SCAN+rVV10": [9.7, 10.3, 10.7], "optB88-vdW": [10.4, 10.9, 11.3], "RPBE": [10.9, 11.2, 11.5], "range": [1.2, 0.9, 0.8], "range_without_RPBE": [0.7, 0.6, 0.6]}}, "backward": {"rev-vdW-DF2_zero_point_change_to_the_top_eV": 0.0, "rev-vdW-DF2_prefactor_over_the_top_at_300_°C_per_s": "3.7e+13", "log10_rate_constant_per_s": {"rev-vdW-DF2": [9.8, 10.5, 11.0], "r²SCAN+rVV10": [8.1, 9.1, 9.8], "optB88-vdW": [10.6, 11.1, 11.5], "RPBE": [13.0, 13.1, 13.1], "range": [4.9, 4.0, 3.3], "range_without_RPBE": [2.5, 2.0, 1.7]}}}, "in_rev-vdW-DF2": {"apart": {"CH3C(CH3)NC(CH3)(O)O*": "O to 2 Cu (×2)", "CH3C(CH3)NC(CH3)O*": "C to 1 Cu; N to 2 Cu; O to 1 Cu", "O*": "O to 3 Cu"}, "along_the_path": {"before": {"eV_against_the_top_on_the_structures_mesh": -0.21, "parting_C11–O16_Å": 1.46, "bonded": "N to 1 Cu; O to 2 Cu; O to 1 Cu"}, "top": {"eV_against_the_top_on_the_structures_mesh": 0.0, "parting_C11–O16_Å": 1.91, "bonded": "O to 3 Cu; O to 1 Cu"}, "after": {"eV_against_the_top_on_the_structures_mesh": -0.41, "parting_C11–O16_Å": 3.08, "bonded": "O to 3 Cu; O to 1 Cu"}}, "at_the_top": {"bonds_to_the_slab_Å": {"O16–Cu(s)": [1.9, 1.96, 1.98], "O17–Cu(s)": [2.03]}, "own_bonds_Å": {"C1–C5": 1.51, "C5–C6": 1.5, "C5–N10": 1.29, "N10–C11": 1.44, "C11–C12": 1.51, "C11–O17": 1.28}, "bader_charge_e": -1.08, "bader_charges_e": {"C1": 0.0, "C5": 0.67, "C6": 0.0, "N10": -1.12, "C11": 1.23, "C12": 0.05, "O16": -0.97, "O17": -1.15}, "work_function_eV": {"clean": 5.02, "with_it": 3.84}, "d_band_centre_of_the_bonded_atoms_when_clean_eV": -2.44, "largest_move_of_a_slab_atom_Å": 0.15, "wavenumbers_cm-1": "245i 43 51 72 110 115 133 146 187 210 212 231 260 348 366 412 437 461 512 578 635 749 850 906 916 966 1004 1060 1062 1166 1225 1337 1342 1347 1378 1399 1407 1421 1422 1429 1446 1628 2913 2942 2945 2971 2992 3014 3019 3055 3061", "structure_Å": "C1 0.00 0.00 4.25; H2 -0.29 -1.04 4.08; H3 1.09 0.08 4.16; H4 -0.25 0.29 5.29; C5 -0.65 0.95 3.28; C6 -0.06 2.33 3.24; H7 -0.65 2.99 2.59; H8 0.98 2.29 2.86; H9 -0.01 2.76 4.25; N10 -1.63 0.68 2.51; C11 -2.25 -0.62 2.54; C12 -3.22 -0.86 3.67; H13 -2.65 -1.11 4.59; H14 -3.83 0.03 3.85; H15 -3.86 -1.71 3.42; O16 -3.54 -0.23 1.20; O17 -1.61 -1.61 2.05; Cu(s) -3.65 -1.69 -0.03; Cu(s) -4.91 0.68 0.14; Cu(s) -2.26 0.76 0.07; Cu(s) -1.00 -1.58 0.12"}}, "run_times": ["a search for a fragment's poses with the learned potential PET-MAD (81 atoms): 964 s on 16 vCPUs (AMD EPYC).", "a search for a step's saddles with the learned potential PET-MAD (81 atoms): 2,036 s on 16 vCPUs (Intel Xeon).", "rev-vdW-DF2 search for a saddle and its ends in our DFT code, with the learned potential PET-MAD choosing the steps, 2 runs (81 atoms): 819 to 1,995 s each on 16 vCPUs (Intel Xeon).", "rev-vdW-DF2 relaxation of a slab in our DFT code (64 atoms): 33 s on 16 vCPUs (AMD EPYC).", "rev-vdW-DF2 single point on a slab in our DFT code, with a search for lower electronic states, 3 runs (64 to 81 atoms): 22 to 381 s each on 16 vCPUs (AMD EPYC, Intel Xeon).", "r²SCAN+rVV10 single point on a slab in our DFT code, with a search for lower electronic states, 2 runs (64 to 81 atoms): 210 to 279 s each on 16 vCPUs (AMD EPYC, Intel Xeon).", "optB88-vdW single point on a slab in our DFT code, with a search for lower electronic states, 2 runs (64 to 81 atoms): 73 to 76 s each on 16 vCPUs (AMD EPYC, Intel Xeon).", "RPBE single point on a slab in our DFT code, with a search for lower electronic states, 2 runs (64 to 81 atoms): 50 to 168 s each on 16 vCPUs (AMD EPYC, Intel Xeon).", "searches for saddles and their ends with a learned potential, and not DFT (81 atoms): 27 s on one shared H100.", "rev-vdW-DF2 force constants of an adsorbate by finite differences in our DFT code, 3 runs (81 atoms): 550 to 2,056 s each on 16 vCPUs (Intel Xeon)."]}